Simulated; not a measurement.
{"formula": "LuSBr", "space_group": "Pmmn", "property": "Seebeck coefficient against doping and temperature", "of": {"carriers": "electrons"}, "method": {"name": "Boltzmann equation at a constant relaxation time, on r²SCAN's bands with spin–orbit coupling and without rVV10", "program": "The DFT code and BoltzTraP2 26.3.1", "known_error": "In our only tests with gaps over 1 eV in r²SCAN, on three oxides and TiCoSb, whose gaps reach 2.2 eV, it fell short of all 14 measured coefficients, typically by a third."}, "notes": ["BoltzTraP2 interpolated the bands from 255 k-points that symmetry leaves distinct, and misses further points near the edges by about 2 meV.", "Each mass is that of one parabolic band with as many electrons and the same conductivity or Seebeck coefficient.", "The values without an axis are for grains of all orientations side by side.", "While one sign of carrier conducts, the coefficient depends on how the relaxation time changes with energy, and not on its length. The second set of values has scattering in proportion to the density of states, which in doped crystals missed measurements by more, nearly always falling short, and sometimes had the wrong sign.", "Doping only moves the Fermi level in the static crystal's bands, which is crude at 10²¹ per cm³. Phonon drag and polarons are left out, and whether the crystal can be so doped or so heated isn't calculated.", "The remaining notes are on the crystal's structure and ground state.", "The gap in r²SCAN+rVV10 is typically 20 to 30% too narrow, by our tests."], "caution": "The crystal's structure or ground state is in some doubt; see the notes after the results.", "values": {"net_doping_per_cm3": [1e+18, 1e+19, 1e+20, 1e+21], "seebeck_coefficient_microvolt_per_K": {"300 K": [-498, -309, -170, -83], "600 K": [-673, -477, -292, -142], "900 K": [-750, -552, -357, -179]}, "seebeck_coefficient_with_scattering_by_density_of_states_microvolt_per_K": {"300 K": [-397, -205, -41, -38], "600 K": [-529, -332, -151, -79], "900 K": [-623, -426, -238, -118]}, "seebeck_coefficient_by_axis_microvolt_per_K": {"a": {"300 K": [-490, -299, -156, -77], "600 K": [-656, -459, -276, -132], "900 K": [-733, -536, -342, -168]}, "b": {"300 K": [-538, -351, -223, -109], "600 K": [-735, -538, -348, -173], "900 K": [-797, -599, -402, -209]}, "c": {"300 K": [-492, -302, -159, -49], "600 K": [-636, -438, -252, -89], "900 K": [-693, -495, -300, -117]}}, "conductivity_over_relaxation_time_1e18_per_ohm_m_s": {"300 K": [0.04, 0.39, 3.3, 24], "600 K": [0.029, 0.29, 2.8, 24], "900 K": [0.026, 0.26, 2.5, 24]}, "conductivity_over_relaxation_time_by_axis_1e18_per_ohm_m_s": {"a": {"300 K": [0.072, 0.7, 5.7, 35], "600 K": [0.047, 0.46, 4.3, 34], "900 K": [0.038, 0.38, 3.7, 32]}, "b": {"300 K": [0.02, 0.2, 2.1, 25], "600 K": [0.024, 0.24, 2.4, 28], "900 K": [0.027, 0.27, 2.8, 30]}, "c": {"300 K": [0.027, 0.27, 2.2, 13], "600 K": [0.017, 0.17, 1.6, 10], "900 K": [0.012, 0.12, 1.1, 8.4]}}, "fermi_level_above_the_conduction_band_bottom_eV": {"300 K": [-0.08, -0.01, 0.07, 0.19], "600 K": [-0.24, -0.12, 0.0, 0.17], "900 K": [-0.44, -0.26, -0.08, 0.14]}, "conductivity_mass_in_electron_masses": {"300 K": [0.71, 0.72, 0.84, 1.2], "600 K": [0.97, 0.97, 1.0, 1.2], "900 K": [1.1, 1.1, 1.1, 1.2]}, "seebeck_mass_in_electron_masses": {"300 K": [1.0, 1.1, 1.6, 2.9], "600 K": [2.0, 2.0, 2.2, 2.8], "900 K": [2.4, 2.4, 2.5, 2.7]}, "highest_power_factor_over_relaxation_time_1e10_W_per_m_K2_s": {"300 K": 17, "600 K": 48, "900 K": 76}, "doping_at_that_power_factor_per_cm3": {"300 K": 1e+21, "600 K": 1e+21, "900 K": 1e+21}, "seebeck_coefficient_at_that_power_factor_microvolt_per_K": {"300 K": -83, "600 K": -142, "900 K": -179}, "with_a_coefficient_of_at_least_100_microvolt_per_K": {"highest_power_factor_over_relaxation_time_1e10_W_per_m_K2_s": {"300 K": 16}, "doping_at_that_power_factor_per_cm3": {"300 K": 6e+20}, "seebeck_coefficient_at_that_power_factor_microvolt_per_K": {"300 K": -101}}, "gap_of_these_bands_eV": 3.07}, "structure": {"origin_choice": 2, "cell": {"a": 3.928, "b": 5.26, "c": 7.991}, "sites": [["Lu", "2a", 0.25, 0.25, 0.1355], ["S", "2b", 0.25, 0.75, 0.0922], ["Br", "2b", 0.25, 0.75, 0.6246]], "relaxed_in": "r²SCAN+rVV10", "starting_structure": "a calculated one from the Materials Project"}, "ground_state": {"method": "r²SCAN+rVV10", "program": "dft", "energy_above_hull_meV_per_atom": 0, "magnetic_order": "none"}, "notes_on_the_results": {"notes": ["The bands have a gap of 3.07 eV, against a gap of 3.15 eV without spin–orbit coupling.", "Within 0.3 eV of their bottom, the conduction bands have minima at Γ (one valley) and at a point near k = (0.44, 0.06, 0) (2 valleys, 0.09 eV higher). Here k is in the reciprocal axes of the conventional cell. Valleys with a barrier of under 15 meV between them count as one.", "The highest power factor is sought among the dopings of 10¹⁷ to 10²¹ per cm³ that give the coefficient the carriers' own sign, and leave the Fermi level within 0.5 eV of the gap. At 300, 600 and 900 K it is still rising at one of those limits. At 300 K its coefficient is under 100 μV/K in size, so the carriers' own conduction of heat would leave a poor thermoelectric.", "The remaining notes are on the crystal's structure and ground state.", "Learned potentials relaxed some other structures of this formula and put them higher, and DFT didn't calculate them, so one may still be lower."]}, "run_times": {"this_property": ["r²SCAN single point, 2 runs (6 atoms): 5 s (48 k-points) and 9 s (240 k-points) on 4 vCPUs (AMD EPYC).", "r²SCAN single point with band energies, 2 runs (6 atoms, 48 k-points): 5 s (bands at 19 k-points) and 10 s (bands at 87 k-points) on 4 vCPUs (AMD EPYC).", "r²SCAN+SOC single point with band energies, 3 runs (6 atoms, 48 k-points): from 9 s (bands at 54 k-points) to 17 s (bands at 157 k-points) on 16 vCPUs (AMD EPYC), summing to 36 s.", "BoltzTraP2, band interpolation and Boltzmann transport (6 atoms, 8 bands, 255 irreducible k-points): 4 s on 4 vCPUs (Intel Xeon).", "BoltzTraP2, band interpolation and search for valleys (6 atoms, 8 bands, 255 irreducible k-points): 3 s on 4 vCPUs (Intel Xeon).", "Together these used 12 vCPU-minutes."]}}